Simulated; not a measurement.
{"formula": "Sr3Bi4", "space_group": "Cmcm", "property": "orbital make-up of the electronic states", "method": {"name": "r²SCAN+rVV10, with Löwdin's projections of the states", "program": "our DFT code", "known_error": "In our tests on 61 crystals, our DFT code and VASP agreed within 0.05 eV on a centre and 1 point on a share nine times in ten, but another choice of orbitals often changes a share by 10 to 60% of itself, and typically moves a centre by 0.1 eV, or by 0.3 for an early metal's d and 0.7 for a metal's p."}, "notes": ["Our DFT code projects the states on free atoms' orbitals, made orthogonal by Löwdin's method, and our own script averages over energy, so counts and shares are approximate.", "A shell's centre is the mean energy of the middle 80% of its filled states, over all its element's atoms, and its marks are the means around their 10% and 90% points. Its count includes its share of the bonds, so a formally empty shell has one too.", "Energies are from the Fermi level, and states are counted down to −17 eV. A shell may have gaps between its marks, so its centre is a mean and needn't be a level. Weight in a distant band can pull a mark far out, and the centre too.", "Densities of states are of both spins, and are converged to about 5%, except beside narrow peaks and in dips. Those at the Fermi level are averaged over about 0.1 eV, so beside a steep edge they take in its tail.", "The rest of the states lies in shells that aren't named, such as most elements' outer s, or in no orbital, as between the atoms. Most metals' empty p shells aren't projected on, so their neighbours' counts and shares take in part of that weight.", "The empty d shell of Sr is projected on for the shares, and not for the counts.", "The d shell of Sr is wide enough to take in part of the neighbours' states, so its weight at the Fermi level can be too high.", "These states are calculated without spin–orbit coupling, which would split Bi 6p."], "caution": "The crystal's structure or ground state is in some doubt; see the notes after the results.", "structure": {"cell": {"a": 4.701, "b": 12.425, "c": 17.004}, "sites": [["Sr", "4c", 0, 0.0683, 0.25], ["Sr", "8f", 0, 0.3354, 0.0966], ["Bi", "4a", 0, 0, 0], ["Bi", "4c", 0, 0.7958, 0.25], ["Bi", "8f", 0, 0.3743, 0.6075]], "relaxed_in": "r²SCAN+rVV10", "starting_structure": "a calculated one from the Alexandria database"}, "values": {"filled_shells": {"Bi 6s": {"electrons_per_atom": 1.9, "centre_eV": -10.79, "lower_mark_eV": -11.9, "upper_mark_eV": -7.8}, "Bi 6p": {"electrons_per_atom": 4.0, "centre_eV": -2.29, "lower_mark_eV": -4.2, "upper_mark_eV": -0.8}}, "states_at_the_fermi_level_per_eV_per_atom": 0.27, "mean_states_per_eV_per_atom_in_ranges_from_the_fermi_level": {"−1.5 to 0 eV": 0.46, "−0.3 to 0 eV": 0.34, "0 to 0.3 eV": 0.47, "0 to 1.5 eV": 0.42}, "shares_at_the_fermi_level_percent": {"Bi 6p": 65, "Sr 4d": 24, "Bi 6s": 5, "the rest": 6}, "states_at_the_fermi_level_per_eV_per_atom_of_its_element": {"Sr 4d": 0.16, "Bi 6s": 0.022, "Bi 6p": 0.31}}, "ground_state": {"method": "r²SCAN+rVV10", "program": "our DFT code", "energy_above_hull_meV_per_atom": 29, "magnetic_order": "none"}, "notes_on_the_results": {"notes": ["Within 1.5 eV of the Fermi level the density of states, per eV and atom and averaged over about 0.1 eV, is highest (0.95) at the lower end of that range. Within 1.5 eV of the Fermi level it is lowest (0.12) at +0.80 eV.", "The remaining notes are on the crystal's structure and ground state.", "Another structure of this formula, one built by analogy with a form of Sr₃As₄, in space group Fdd2, lies 6 meV per atom below the crystal.", "Spin–orbit coupling takes the ground state's density of states at the Fermi level from 0.27 to 0.35 per eV per atom."]}, "run_times": {"this_property": ["Our DFT code, r²SCAN+rVV10 single point with density of states, 2 runs (14 atoms, 192 k-points, 900-point k-mesh for the density of states): 82 s to 2.0 min each on 16 vCPUs.", "Of these, the runs added for the analysis of the shells (methods run: r²SCAN+rVV10) used 31 vCPU-minutes.", "Of these, the runs added for the analysis of the Fermi level (methods run: r²SCAN+rVV10) used 22 vCPU-minutes.", "A calculation may also rest on runs that weren't added for it."]}}